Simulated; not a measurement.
{"property": "adsorption energy", "adsorbate": "HBr", "adsorbate_name": "hydrogen bromide", "adsorbate_formula": "HBr", "surface": "bare α-Al₂O₃(0001)", "series": ["Adsorption of the hydrides of Ge, As, Se and Br on bare α-Al₂O₃(0001), changing the element", "Adsorption of the hydrogen halides on bare α-Al₂O₃(0001), changing the halogen", "Adsorption of HBr on bare oxides, changing the oxide", "Adsorption of HBr on bare Al₂O₃, changing its form and face", "Adsorption of HBr on α-Al₂O₃(0001), changing how the surface is ended"], "definition": "The energy of the slab with one adsorbate, less those of the relaxed clean slab and the free adsorbate, so that a negative one means binding. It has no zero-point, thermal or spin–orbit term.", "method": "Plane-wave PAW DFT, with a dipole correction and Gaussian smearing of 0.01 eV, extrapolated to none. r²SCAN+rVV10 relaxed the slabs at a cutoff of 570 eV with the Γ point. rev-vdW-DF2, RPBE-D3, HSE06-D3 and ωB97M-V are self-consistent single points on those structures, at 510 eV (570 for ωB97M-V). D3 is the dftd3 library's, with zero damping for RPBE and Becke–Johnson damping for HSE06. The free adsorbate is in a box, at Γ. The DFT code's cutoffs are the middle of a smooth edge, and its single points have its search for lower electronic states. The slab's runs have no spin, and that with the adsorbate was tested for a magnetic state.", "slab": "The slab was cut from the bulk crystal, with 4 Al–O₃–Al layers, of which the lowest is held. Its back is bare and relaxed. Its cell has 56 Al and 84 O, and one adsorbate on one side, which is 0.73 per nm².", "search": "The learned potential PET-MAD with D3 proposed poses from 80 starts and 24 further moves, and a second search proposed other sites for a product. DFT took a few steps in 11 trials, and went on to relax 10. The search was for the whole molecule, and didn't look for its reactions, whose products may lie much lower. Starts were put in contact, so a barrier may lie between the gas and a structure here.", "known_errors": "Against 25 measured energies of small molecules on bare MgO, TiO₂ and ZnO, r²SCAN+rVV10 passed our check. It missed them by 0.12 eV on average (20% of their mean), always binding too strongly, and changes between like cases by 0.08 eV (23%). The other methods' errors in the energies were 9% in rev-vdW-DF2, 17% in RPBE-D3, 24% in HSE06-D3 and 19% in ωB97M-V. None of those adsorbates split or took the slab's atoms, so this case counts as unchecked. In 76 adsorptions of molecules on silicon and, less often, its oxide and nitride, mostly weak ones, the mean differences from our values corrected to CCSD(T) were 8% (0.05 eV) for r²SCAN+rVV10, 10% for rev-vdW-DF2, 12% for ωB97M-V, 15% for RPBE-D3 and 17% for HSE06-D3. In 70 random cases, two searches that were at least as thorough as this one differed by over 0.05 eV in five (by up to 1.2 eV, or about 50%), and in a sixth only one of them found a minimum with the molecule whole. So a lower structure is missed in a few per cent or more. In 25 cases, 1.3 to 2 times the area moved the energy by 0.02 eV on average (1%), and 0.19 at most. In 27 cases on nine crystalline faces, a slab half as thick again moved it by 0.01 eV on average (1%) and 0.08 at most, but on rutile TiO₂(110) the thickness moved it by up to 0.3 eV (12%).", "outcome": "No start stayed whole when DFT relaxed it, even one that began with no bond to the surface, so there is no value for the whole adsorbate. The rest is for the lowest product of those starts or of the same at other sites, which needn't be the lowest that there is.", "energy_of_that_product_eV": {"r²SCAN+rVV10": -2.25, "rev-vdW-DF2": -2.07, "RPBE-D3": -2.16, "HSE06-D3": -2.31, "ωB97M-V": -2.21}, "agreement": "The 5 functionals agree on the sign. They span 0.24 eV, or 11% of r²SCAN+rVV10's value.", "in_r²SCAN+rVV10": {"geometry": {"about": "A bond here is a distance within 0.4 Å of the sum of two covalent radii, or 0.3 Å with H.", "binding": "It is split into Br (bonded to the surface's Al) and H (bonded to the surface's O). Within the adsorbate 1 Br–H bond opened.", "bonds_to_the_surface": {"adsorbate Br to surface Al (which had bonds to 3 O)": {"ang": [2.28], "bond_index_ICOBI": [0.9]}, "adsorbate H to surface O (which had bonds to 3 Al)": {"ang": [0.97], "bond_index_ICOBI": [0.77]}}, "height_of_its_lowest_Br_over_the_outermost_Al_and_O_ang": 2.9, "largest_move_in_the_slab_but_for_H_ang": {"Al": 0.57}, "shortest_distance_to_its_periodic_images_ang": 10.96}, "rVV10's_term_within_the_whole_eV": -0.13, "bader_charges_e": {"net_on_the_adsorbate's_atoms": -0.21, "at_its_closest_bonds_before_and_after": {"adsorbate Br": [-0.13, -0.83], "surface Al (which had bonds to 3 O)": [2.55, 2.54], "adsorbate H": [0.13, 0.62], "surface O (which had bonds to 3 Al)": [-1.71, -1.52]}}, "dipole_of_the_free_adsorbate_debye": 0.83, "shift_of_the_vacuum_level_on_adsorption_eV": 0.65, "other_relaxed_structures": [{"binding": "It is split into Br (bonded to the surface's Al) and H (bonded to the surface's O). Within the adsorbate 1 Br–H bond opened. Within the slab 3 Al–O bonds formed.", "energy_from_the_same_zero_eV": -2.14}], "structure": {"about": "In Å, from the slab's nearest atom, with z along the outward normal.", "cell_ang": [[12.576, 0.0, 0.0], [-6.288, 10.891, 0.0], [0.0, 0.0, 24.0]], "adsorbate": ["Br -1.43 0.48 2.87", "H 0.42 -0.43 0.76"], "nearest_atoms_of_the_slab": ["O 0.00 0.00 0.00", "O 1.65 -2.02 -0.12", "Al -1.66 0.63 0.60", "Al 0.27 -1.57 -1.35", "Al 1.18 1.12 -0.98", "O -0.86 -2.43 -0.11", "O 2.67 0.65 -0.09", "Al 3.02 -1.00 -0.17", "O 1.46 -0.38 -2.21", "O 0.79 2.60 -0.08", "O -2.77 -0.47 -0.13", "O -1.79 2.18 -0.12", "O -1.28 -1.07 -2.26", "O -0.20 1.53 -2.21", "Al -2.40 -2.00 -0.95", "Al -0.62 -4.10 0.07"]}}, "orbital_levels_from_the_vacuum_eV": {"about": "A thin slab's edges differ from a thick crystal's, and may be those of either face. An empty level within 1.2 eV of the vacuum is left out.", "r²SCAN+rVV10": {"clean_slab_over_the_whole_zone": {"highest_filled": -6.63, "lowest_empty": -1.29}, "free_adsorbate": {"highest_filled": -7.74}, "with_the_adsorbate_on_the_mesh": {"highest_filled": -6.93, "lowest_empty": -1.89, "shares_of_those_on_the_adsorbate": [0.61, 0.01]}}, "HSE06": {"clean_slab_over_the_whole_zone": {"highest_filled": -7.37}, "free_adsorbate": {"highest_filled": -8.37}, "with_the_adsorbate_on_the_mesh": {"highest_filled": -7.51, "lowest_empty": -1.81, "shares_of_those_on_the_adsorbate": [0.81, 0.01]}}}, "runs_below": "They are those on the slab with its adsorbate, and any that ran out of memory. The references' had like inputs, and are left out with their warnings. The first steps were stopped after six on purpose, which the DFT code can call a failure.", "run_times": ["search for poses with the learned potential PET-MAD-S 1.6.0 and D3 (142 atoms): 979 s on 16 vCPUs (AMD EPYC).", "r²SCAN+rVV10 first steps from several poses in the DFT code, 3 runs (142 atoms): 135 to 214 s each on 8 vCPUs (AMD EPYC).", "r²SCAN+rVV10 relaxation, 10 runs (142 atoms): 47 to 338 s each on 8 vCPUs (AMD EPYC).", "relaxations with a learned potential, and not DFT (142 atoms): 27 s on one shared H100.", "r²SCAN+rVV10 single point, 2 runs (142 atoms): 115 to 198 s each on 8 vCPUs (AMD EPYC).", "rev-vdW-DF2 and RPBE single points (142 atoms): 39 s on 8 vCPUs (AMD EPYC).", "HSE06 single point (142 atoms): 12 s on one H200.", "ωB97M-V single point (142 atoms): 19 s on one H200."]}